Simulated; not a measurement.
{"formula": "Na2ZnSiO4", "space_group": "Pc", "property": "refractive index and optical absorption", "method": {"name": "r²SCAN by independent particles, moved to HSE06's gap, without excitons, local fields, phonons or spin–orbit coupling", "program": "dft", "known_error": "In our tests on 54 crystals with direct gaps over 1.2 eV, it missed the refractive index measured below the gap by 3% on average, while Abbe numbers were about a quarter too high, and absorption near the edge was often only half the measured."}, "notes": ["The remaining notes are on the crystal's structure and ground state.", "The gap in r²SCAN is typically 20 to 30% too narrow, by our tests."], "values": {"refractive_index_at_long_wavelengths": 1.59, "electronic_permittivity": 2.53, "refractive_index_at_589_nm": 1.61, "birefringence_at_long_wavelengths": 0.008, "birefringence_at_589_nm": 0.009, "abbe_number": 54, "onset_of_direct_absorption_at_1_per_μm_eV": 5.64, "onset_above_band_gap_eV": 0.53, "onset_of_direct_absorption_at_10_per_μm_eV": 6.25, "direct_absorption_at_589_nm_per_μm": 0, "efficiency_of_an_ideal_solar_cell_0.5_μm_thick_by_direct_absorption_percent": 0.0}, "structure": {"cell": {"a": 5.234, "b": 5.447, "c": 8.751, "beta": 126.93}, "sites": [["Na", "2a", 0, 0.1836, 0], ["Na", "2a", 0.2597, 0.3223, 0.7552], ["Zn", "2a", 0.496, 0.188, 0.5058], ["Si", "2a", 0.7392, 0.3128, 0.2532], ["O", "2a", 0.0711, 0.2092, 0.4471], ["O", "2a", 0.4563, 0.2896, 0.28], ["O", "2a", 0.6291, 0.1584, 0.0613], ["O", "2a", 0.7904, 0.3976, 0.7258]], "relaxed_in": "r²SCAN", "starting_structure": "a measured one from the Crystallography Open Database"}, "ground_state": {"method": "r²SCAN", "program": "dft", "energy_above_hull_meV_per_atom": 0, "magnetic_order": "none"}, "notes_on_the_results": {"notes": ["Every transition is moved up by 1.24 eV, which makes the least direct gap 5.30 eV, as in HSE06. The band gap in HSE06 is 5.11 eV, and without phonons nothing is absorbed between the two.", "The transition across r²SCAN's least direct gap, at Γ, is forbidden or nearly so: its Kane energy 2|p|²/m is under 0.01 eV. The first transition at that point whose mean Kane energy is 1 eV or more lies 0.40 eV higher.", "Direct absorption that is under 1 per μm, but can still matter in a thick piece, begins at the least direct gap of 5.30 eV.", "The polarisations' onsets lie close together: their spread, from where one reaches 1 per μm to where all do, is 0.07 eV.", "The onsets share the error of HSE06's gap. In our tests on crystals other than halides to which it gave 4 to 6 eV, HSE06 missed 14 measured band gaps by 0.4 eV on average, nearly always too narrow, and 28 edges of absorption by as much, either way."]}, "run_times": {"this_property": ["HSE06 single point with band energies (16 atoms, 36 k-points, bands at 7 k-points): 20 s on 16 vCPUs (AMD EPYC).", "r²SCAN single point with independent-particle optics, 2 runs (16 atoms, 100 k-points): 27 s (1 k-point for the optics, 27 empty bands) and 3.8 min (45 empty bands) on 4 vCPUs (AMD EPYC).", "Together these used 22 vCPU-minutes."]}}